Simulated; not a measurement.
{"film": "amorphous TiO₂", "guest": "Zr", "charge": "+4", "method": "Plane-wave PAW DFT in our DFT code, at Γ, in fixed periodic cells with one added atom of the guest. Many starts were proposed by a learned potential, and r²SCAN found every structure here, with a cutoff of 330 eV, coarse grids and a held total spin. Energies are single points at those structures, with a free spin and the program's search for lower electronic states, in r²SCAN, r²SCAN+rVV10 and PBEsol at 570 eV, and in HSE06 and DD-PBE0 at 510 eV. (The cutoffs are smooth, and the program's warnings quote their upper ends, 10% higher.) Another method may prefer another site, spin or path than r²SCAN's. DD-PBE0 is PBE0 with 1/ε∞ of exact exchange, here 0.18. A full shell with a wide gap was tested for a magnetic state only in r²SCAN. There is no spin–orbit coupling, and no thermal or zero-point term. A cell's highest filled and lowest empty Kohn–Sham levels are given where they lie at the guest, shifted for its images, which can put them outside the gap.", "cells": "The film is modelled by 6 periodic cells, with no surface, which were chosen from 8 for a low energy and a wide gap. First the learned potential PET-MAD-S 1.6 quenched them from the melt at a median rate of about 50 K/ps, with springs to keep hot anions from pairing. r²SCAN, in an earlier build of our DFT code, then aged each by keeping whichever of over 100 local disturbances lowered it, and r²SCAN+rVV10 relaxed it to zero stress. This record uses 3 of them.", "check_against_measurements": "This film and charge haven't been checked. In the method's main check, which it missed, singly charged ions' barriers in SiO₂ and As₂Se₃ were about a quarter too low. Six looser comparisons were from 56% too low to 31% too high, and four disputed or doubtful measurements were missed by factors of 2 to 9.", "known_errors": "Cells' barriers scatter by a median 21% of their mean. A missed chain leaves a barrier too high, and a missed site too low. Searched twice as hard from another seed, 11 barriers under 2.8 eV moved by a mean of 7% (37% at worst). Higher ones are usually too high: 11 moved by a mean of 12% (39% at worst), mostly downwards. The RPA, at r²SCAN's structures, differed from 113 full shells' barriers by a mean of 4%, and VASP's r²SCAN from 14 barriers by 1%. In cells four times as large, 9 barriers at charge +1 moved by a mean of 1.4%, and 3 other saddles weren't found again. Real films have rarer and deeper traps, and other defects, than a few small cells do.", "film_alone": {"atoms_in_a_cell": {"O": 72, "Ti": 36}, "density_g_per_cm3": 3.83, "r²SCAN_permittivity_at_Γ_as_a_median_of_three_cells": {"static": 33.0, "optical": 5.44}, "gap_at_Γ_eV": {"r²SCAN": 3.01, "r²SCAN+rVV10": 3.01, "PBEsol": 2.63, "HSE06": 4.2, "DD-PBE0": 4.3}}, "definitions": "A cell's barrier is the highest top on the lowest chain of hops found that takes the guest from its lowest site to a site at least 10 Å away, and counts from the lowest site. The search, in r²SCAN, pulled the guest from the low sites in many directions, ran elastic bands between some of them, converged the saddles that mattered, and relaxed to both sides of each. The other methods were run only at the first site and r²SCAN's one or two highest tops, so they can miss their own highest. It's that atom's own barrier, with no field and no other defect. The charge is the whole cell's, and the barrier has no correction for its images. The film's strain energy is that of its atoms as they stand, with the guest taken away, over the untouched film. Its lasting change compares the last site with the first, each emptied and relaxed. Two of the film's atoms count as bonded up to 0.33 Å over their covalent radii's sum, unless both are Si, Ge, B or P and they share two or more N, O or C neighbours. A bond is listed as broken or made only if their distance also changes by over 0.5 Å, and a metal's contacts with metals, Si or Ge aren't listed.", "this_charge's_mean_energy_over_the_stablest_at_mid-gap_eV": {"r²SCAN": 0.0, "HSE06": 0.0}, "methods_spread_percent_of_r²SCAN's": 11, "methods_agree_on_the_cells'_order": false, "rates": {"about": "log₁₀ of the rate a second of such a move, from each method's mean barrier, with an assumed prefactor of 10¹³ a second, no field, and the film and the charge unchanged. An error of 0.2 eV is 1.5 powers of ten at 400 °C.", "100 °C": {"r²SCAN": -26.8, "r²SCAN+rVV10": -27.7, "PBEsol": -23.3, "HSE06": -25.2, "DD-PBE0": -24.5, "r²SCAN's_slowest_and_fastest_cells": [-30.6, -20.3]}, "400 °C": {"r²SCAN": -9.1, "r²SCAN+rVV10": -9.5, "PBEsol": -7.1, "HSE06": -8.2, "DD-PBE0": -7.8, "r²SCAN's_slowest_and_fastest_cells": [-11.2, -5.5]}}, "by_cell": {"cell 1": {"search": "8 paths that a learned potential proposed, 427 pulls and 20 bands met 196 sites and 55 converged saddles, in 17,870 force calls, of which the last 3,218 gained little or nothing.", "r²SCAN": {"lowest_site": {"film's_bonds_changed": {"broken": {"Ti–O": 11}, "made": {"Ti–O": 11}}, "neighbours_Å": "O 2.05, O 2.08, O 2.11, O 2.12, O 2.26, O 2.37, O 2.38", "guest's_Bader_charge_e": 2.72, "cell's_moment_μB": 0, "film's_strain_energy_eV": 5.76}, "highest_top": {"distance_from_the_lowest_site_Å": 6.4, "film's_bonds_changed_since_then": {"broken": {"Ti–O": 11}, "made": {"Ti–O": 8}}, "guest's_Bader_charge_e": 2.67, "cell's_moment_μB": 0, "film's_strain_energy_eV": 7.68, "atoms_within_3.6_Å_of_the_guest_xyz": "O -1.86 -0.17 -0.70; O 1.92 -0.31 -0.62; O 1.14 -0.03 1.80; O -1.03 1.08 1.55; O 0.31 1.90 -1.06; O -0.89 -1.76 1.17; O -0.02 -0.06 -2.43; Ti 2.82 -0.29 1.10; Ti 1.54 -0.84 -2.56; Ti -2.45 -1.92 -0.06; Ti -0.25 0.06 3.21; Ti 1.77 2.69 -0.33; O -1.34 -2.65 -1.31; Ti -3.10 1.22 -0.51; Ti -0.74 1.75 -2.85; O -2.08 2.75 -0.11; O 1.46 -2.49 -1.96; O 2.91 1.83 0.82; Ti -1.13 2.85 1.79; O 0.55 3.33 1.16"}, "hops": [{"top_eV": 2.69, "neighbours_at_the_top_Å": "O 1.94, O 1.99, O 2.11, O 2.18, O 2.39, O 2.54", "next_site_eV": 0.86, "guest_moves_Å": 4.1, "film's_largest_move_Å": 1.8, "lesser_sites_passed": 2}, {"top_eV": 2.67, "top_is": "the highest point of a pull or a band, as no saddle converged", "next_site_eV": 1.16, "guest_moves_Å": 1.6, "film's_largest_move_Å": 1.1, "lesser_sites_passed": 1}, {"top_eV": 2.7, "top_is": "the highest point of a pull or a band, as no saddle converged", "next_site_eV": 0.23, "guest_moves_Å": 3.5, "film's_largest_move_Å": 1.2, "lesser_sites_passed": 6}, {"top_eV": 3.09, "neighbours_at_the_top_Å": "O 1.97, O 2.03, O 2.06, O 2.07, O 2.13, O 2.93, O 2.99", "next_site_eV": 1.07, "guest_moves_Å": 6.1, "film's_largest_move_Å": 1.2, "lesser_sites_passed": 7}, {"top_eV": 3.23, "next_site_eV": 0.91, "guest_moves_Å": 2.5, "film's_largest_move_Å": 2.7, "lesser_sites_passed": 3}, {"top_eV": 3.08, "neighbours_at_the_top_Å": "O 1.97, O 2.06, O 2.11, O 2.22, O 2.32, O 2.55", "next_site_eV": 2.53, "guest_moves_Å": 3.0, "film's_largest_move_Å": 1.1, "lesser_sites_passed": 4}], "film's_bonds_changed_at_the_end": {"broken": {"Ti–O": 13}, "made": {"Ti–O": 14}}, "lasting_change_in_the_film_eV": 1.61}}, "cell 2": {"search": "12 paths that a learned potential proposed, 206 pulls and 8 bands met 135 sites and 51 converged saddles, in 10,458 force calls, of which the last 4,898 gained little or nothing.", "r²SCAN": {"lowest_site": {"film's_bonds_changed": {"broken": {"Ti–O": 3}, "made": {"Ti–O": 2}}, "neighbours_Å": "O 2.01, O 2.09, O 2.20, O 2.20, O 2.22, O 2.33, O 2.35, O 2.74", "guest's_Bader_charge_e": 2.69, "cell's_moment_μB": 0, "film's_strain_energy_eV": 5.97, "atoms_within_3.6_Å_of_the_guest_xyz": "O 0.19 1.75 -0.97; O -1.48 0.70 1.31; O -1.87 -0.06 -1.16; O 0.99 1.33 1.45; O 2.17 -0.47 0.07; O -0.91 -2.11 -0.38; O 0.66 -0.41 -2.21; O 0.87 -2.11 1.51; Ti 0.89 1.59 -2.57; Ti -3.09 0.69 0.40; Ti 2.46 -0.77 -1.94; Ti -1.86 -1.83 -2.00; Ti 2.79 1.05 1.40; Ti -0.34 2.32 2.45; Ti -0.90 -3.16 1.18; O -2.58 2.26 -0.78; O 2.65 1.20 -2.11"}, "highest_top": {"distance_from_the_lowest_site_Å": 9.0, "film's_bonds_changed_since_then": {"broken": {"Ti–O": 8}, "made": {"Ti–O": 5}}, "neighbours_Å": "O 1.94, O 2.00, O 2.03, O 2.07, O 2.42, O 2.56", "guest's_Bader_charge_e": 2.63, "cell's_moment_μB": 0, "film's_strain_energy_eV": 7.02, "atoms_within_3.6_Å_of_the_guest_xyz": "O 0.33 1.92 0.03; O 1.93 -0.29 0.42; O -1.77 -0.57 0.82; O -1.15 -0.14 -1.71; O 1.43 0.38 -1.92; O 0.26 -0.41 2.51; Ti 2.29 1.84 0.31; Ti -2.93 0.40 -0.73; O -2.56 1.86 0.35; Ti -1.55 -1.31 2.51; Ti 0.03 0.79 -3.19; Ti 2.11 -0.23 2.53; O 1.95 1.65 2.17"}, "hops": [{"top_eV": 2.72, "next_site_eV": 1.4, "guest_moves_Å": 3.2, "film's_largest_move_Å": 1.3, "lesser_sites_passed": 4}, {"top_eV": 2.65, "next_site_eV": 1.66, "guest_moves_Å": 2.3, "film's_largest_move_Å": 1.4, "lesser_sites_passed": 1}, {"top_eV": 2.97, "next_site_eV": 1.69, "guest_moves_Å": 2.8, "film's_largest_move_Å": 1.8, "lesser_sites_passed": 1}, {"top_eV": 2.59, "next_site_eV": 2.19, "guest_moves_Å": 0.3, "film's_largest_move_Å": 1.3}, {"top_eV": 2.73, "neighbours_at_the_top_Å": "O 1.97, O 1.99, O 2.02, O 2.09, O 2.89", "next_site_eV": 2.56, "neighbours_there_Å": "O 2.00, O 2.02, O 2.03, O 2.07, O 2.27, O 2.89", "guest_moves_Å": 1.3, "film's_largest_move_Å": 0.6}, {"top_eV": 3.17, "neighbours_at_the_top_Å": "O 1.94, O 2.00, O 2.03, O 2.07, O 2.42, O 2.56", "next_site_eV": 0.04, "guest_moves_Å": 3.8, "film's_largest_move_Å": 0.8, "lesser_sites_passed": 3}], "film's_bonds_changed_at_the_end": {"broken": {"Ti–O": 2}, "made": {"Ti–O": 2}}, "lasting_change_in_the_film_eV": 0.0}}}, "doubts": ["Some of these results are doubtful; see the notes after them."], "notes_on_the_results": {"doubts": ["In cell 1 the guest leaves the film damaged, so a lower way probably exists, which may be a collective one.", "In the single step over the highest top in cell 1, one of the film's atoms moves 1.4 Å, and the guest only 0.3 Å. That may be what frees the guest, or a lower chain may avoid it.", "In cell 3 the guest leaves the film damaged, so a lower way probably exists, which may be a collective one."]}, "run_times": ["further relaxations at one charge, in r²SCAN at the searches' cutoff, in our DFT code, 3 runs (109 atoms): 64 to 96 s each on one H100.", "a stretch of the search for hops, in r²SCAN at the searches' cutoff, in our DFT code, 10 runs (109 atoms): 328 to 1,861 s each on one H100.", "searches for saddles and their ends with a learned potential, and not DFT, 8 runs (109 atoms): 417 to 852 s each on one shared H100.", "saddles from proposed paths, in r²SCAN at the searches' cutoff, in our DFT code, 4 runs (109 atoms): 94 to 231 s each on one H100.", "bands that could complete a lower chain, in r²SCAN at the searches' cutoff, in our DFT code, 3 runs (109 atoms): 26 to 67 s each on one H100.", "single points in r²SCAN, with the search for lower states, in our DFT code, 12 runs (108 to 109 atoms): 168 to 762 s each on 8 vCPUs (AMD EPYC 9755).", "single points in r²SCAN, then r²SCAN+rVV10, then PBEsol, with the search for lower states, in our DFT code, 8 runs (109 atoms): 127 to 182 s each on 8 vCPUs (AMD EPYC 9755).", "single points in HSE06, then DD-PBE0, with the search for lower states, in our DFT code, 8 runs (109 atoms): 16 to 25 s each on one H100.", "relaxations of the film with the guest taken out, in r²SCAN at the searches' cutoff, in our DFT code, 4 runs (108 atoms): 206 to 718 s each on 4 vCPUs (AMD EPYC 9755)."]}